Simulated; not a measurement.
{"formula": "Y2CoRhO6", "space_group": "P2_1/c", "property": "refractive index and optical absorption", "method": {"name": "r²SCAN+U by independent particles, moved to HSE06's gap, without excitons, local fields, phonons or spin–orbit coupling", "program": "dft"}, "notes": ["The onsets share the error of HSE06's gap. In our tests on eight compounds of Cr, Fe, Co or Ni without moments, HSE06's gap was always wider than the measured one, by 0.5 to 2.3 eV, about as much as it lay above plain r²SCAN's.", "The remaining notes are on the crystal's structure and ground state.", "In a compound of low-spin Fe, Co or Ni without moments, the gap in r²SCAN+U can be too wide as well as too narrow."], "caution": "Some of these results are doubtful; see the notes after them.", "values": {"refractive_index_at_long_wavelengths": 2.45, "electronic_permittivity": 6.0, "refractive_index_at_589_nm": 2.62, "refractive_index_at_589_nm_by_polarisation": {"at 18° from c": 2.57, "at 17° from a": 2.6, "along b": 2.69}, "birefringence_at_long_wavelengths": 0.085, "birefringence_at_589_nm": 0.118, "abbe_number": null, "onset_of_direct_absorption_at_1_per_μm_eV": 2.84, "onset_above_band_gap_eV": 0.27, "onset_of_direct_absorption_at_10_per_μm_eV": 3.11, "direct_absorption_at_589_nm_per_μm": 0, "efficiency_of_an_ideal_solar_cell_0.5_μm_thick_by_direct_absorption_percent": 6.4}, "structure": {"cell": {"a": 5.185, "b": 5.59, "c": 9.139, "beta": 125.08}, "sites": [["Y", "4e", 0.2259, 0.0775, 0.7497], ["Co", "2a", 0, 0, 0], ["Rh", "2d", 0.5, 0, 0.5], ["O", "4e", 0.12, 0.2036, 0.4421], ["O", "4e", 0.2524, 0.6863, 0.4459], ["O", "4e", 0.3574, 0.0393, 0.2422]], "relaxed_in": "r²SCAN+U (U = 2.3 eV on Co)", "starting_structure": "a calculated one from the Alexandria database"}, "ground_state": {"method": "r²SCAN+U", "program": "dft", "energy_above_hull_meV_per_atom": 24, "magnetic_order": "none"}, "notes_on_the_results": {"notes": ["The shift to HSE06's gap, of 1.36 eV, is probably set by d or f levels. It would then be false for the other transitions, and this spectrum far from the real one.", "Every transition is moved up by 1.36 eV, which makes the least direct gap 2.62 eV, as in HSE06. The band gap in HSE06 is 2.57 eV, and without phonons nothing is absorbed between the two.", "The transition across r²SCAN+U's least direct gap, at Γ, is forbidden or nearly so: its Kane energy 2|p|²/m is under 0.01 eV. The first transition at that point whose mean Kane energy is 1 eV or more lies 2.43 eV higher.", "The polarisations' onsets lie close together: their spread, from where one reaches 1 per μm to where all do, is 0.04 eV.", "Up to 10 eV, the mean ε₂, smoothed by 0.1 eV, has peaks of 6.7 at 3.5 eV, 4.2 at 4.7 eV, 4.6 at 5.6 eV and 5.6 at 7.5 eV.", "The mean index rises by 0.1890 from 656 to 486 nm, for an Abbe number of 8.6, which doesn't count, since the crystal absorbs at or near those wavelengths.", "Sunlight (AM1.5G) offers 5.3 mA/cm² above the band gap of 2.57 eV, of which a film 500 nm thick on a mirror, with no reflection at its front, absorbs 3.1. With only the radiative loss of a perfect absorber with that gap, a film's efficiency would be 6.4%. That is as uncertain as the absorption near the edge.", "The shift exceeds the gap that it corrects, so the strength of the absorption near the edge is uncertain.", "If this gap lies between the filled and the empty d levels of Co, HSE06 may overstate it, since in pyrite it sets such levels over 1 eV farther apart than GW does (Zhang and Jiang, 2021, Front. Chem. 9, 747972). The onsets would then be too high, and the index too low."], "on_the_method": {"known_error": "In our test on pyrite, in which so large a shift was set by d levels, this method put the edge of absorption over 1 eV too high."}}, "run_times": {"this_property": ["HSE06 single point with band energies (20 atoms, 72 k-points, bands at 7 k-points): 44 s on 16 vCPUs (AMD EPYC).", "r²SCAN+U single point with independent-particle optics (20 atoms, 200 k-points, 100-point k-mesh for the optics, 184 bands, k·p interpolation between the k-points): 42 s on 16 vCPUs (AMD EPYC).", "r²SCAN+U single point with independent-particle optics (20 atoms, 200 k-points, 1 k-point for the optics, 65 empty bands): 25 s on 16 vCPUs (AMD EPYC).", "Together these used 30 vCPU-minutes."]}}